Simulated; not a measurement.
{"formula": "Fe2P2O7", "space_group": "C2/m", "property": "electric field gradients and quadrupole couplings", "method": {"name": "r²SCAN+U (U = 2.5 eV on Fe)", "program": "dft", "known_error": "In our tests on 74 crystals, none a known magnet or with a U, 83 quadrupole couplings lay typically 10% from the measured ones, but small ones can be far off, and in four salts with nearly degenerate d orbitals Fe's Mössbauer splittings were mostly 1.6 to 3 times too large."}, "notes": ["The gradients are for atoms at rest. Vzz is the tensor's principal value of largest size. A coupling is the size of eQVzz/h, for the isotope's tabulated quadrupole moment Q (Stone, IAEA, INDC(NDS)-0833, 2021). A site's number counts its element's sites in the structure's order.", "The gradients are those of the magnetic state, whose order, uneven filling of the orbitals or slight distortion can give a site a gradient or an asymmetry that the structure's symmetry forbids. Where it makes a site's atoms differ, the largest is given. An NQR line leaves out the hyperfine field of that order, which would split it.", "The remaining notes are on the crystal's structure and ground state.", "In our tests on oxides, the gap in r²SCAN with a U missed measured ones by 0.5 eV on average, and was about as often too wide as too narrow.", "r²SCAN+U can choose the wrong magnetic order, or give one to a crystal that really has none."], "caution": "The crystal's structure or ground state is in some doubt; see the notes after the results.", "structure": {"cell": {"a": 8.571, "b": 7.539, "c": 7.37, "beta": 123.47}, "sites": [["Fe", "4g", 0, 0.2135, 0], ["P", "4i", 0.1592, 0, 0.7491], ["O", "2c", 0, 0, 0.5], ["O", "4i", 0.0601, 0, 0.8708], ["O", "8j", 0.2314, 0.3309, 0.2082]], "relaxed_in": "r²SCAN+U (U = 2.5 eV on Fe)", "starting_structure": "a calculated one from the Alexandria database"}, "values": {"sites": {"Fe": {"Vzz_1e21_V_per_m2": 14.6, "asymmetry": 0.15}, "P": {"Vzz_1e21_V_per_m2": 5.35, "asymmetry": 0.16}, "O1": {"Vzz_1e21_V_per_m2": 16.2, "asymmetry": 0.02, "Vzz_axis": "towards a neighbouring P", "isotope": "17O", "quadrupole_coupling_size_MHz": 10.0, "highest_NQR_line_MHz": 3.0}, "O2": {"Vzz_1e21_V_per_m2": 8.78, "asymmetry": 0.46, "Vzz_axis": "towards a neighbouring P", "isotope": "17O", "quadrupole_coupling_size_MHz": 5.44, "highest_NQR_line_MHz": 1.57}, "O3": {"Vzz_1e21_V_per_m2": 9.71, "asymmetry": 0.18, "Vzz_axis": "towards a neighbouring P", "isotope": "17O", "quadrupole_coupling_size_MHz": 6.01, "highest_NQR_line_MHz": 1.79}}}, "ground_state": {"method": "r²SCAN+U", "program": "dft", "energy_above_hull_meV_per_atom": 84, "magnetic_order": "antiferromagnetic"}, "notes_on_the_results": {"notes": ["By Löwdin's projections, O1's p orbital along the axis of Vzz holds 1.49 electrons, and the two across it 1.85 each on average; O2's p orbital along the axis of Vzz holds 1.58 electrons, and the two across it 1.81 each on average; O3's p orbital along the axis of Vzz holds 1.58 electrons, and the two across it 1.81 each on average. These counts move charge from anions to cations, so they compare only between sites with like neighbours, and to about 0.03 electron. In our tests such counts followed large changes of a gradient, but not always those of about 10%.", "The remaining notes are on the crystal's structure and ground state.", "The crystal lies 84 meV per atom above another structure of this formula, a measured one (COD 4000291) in space group P2_1/c.", "The electrons with a U may settle in several states, and this is the lowest that a search found in this cell."]}, "run_times": {"this_property": ["r²SCAN+U single point with electric field gradients (22 atoms, 126 k-points, spin-polarised): 93 s on 16 vCPUs (Intel Xeon).", "r²SCAN+U single point (22 atoms, 126 k-points, spin-polarised): 61 s on 16 vCPUs (AMD EPYC).", "Together these used 41 vCPU-minutes."]}}